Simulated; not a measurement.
{"formula": "Bi2Ge3S6", "space_group": "R3m", "property": "orbital make-up of the electronic states", "method": {"name": "r²SCAN+rVV10, with Löwdin's projections of the states", "program": "our DFT code", "known_error": "In our tests on 61 crystals, our DFT code and VASP agreed within 0.05 eV on a centre and 1 point on a share nine times in ten, but another choice of orbitals often changes a share by 10 to 60% of itself, and typically moves a centre by 0.1 eV, or by 0.3 for an early metal's d and 0.7 for a metal's p."}, "notes": ["Our DFT code projects the states on free atoms' orbitals, made orthogonal by Löwdin's method, and our own script averages over energy, so counts and shares are approximate.", "A shell's centre is the mean energy of the middle 80% of its filled states, over all its element's atoms, and its marks are the means around their 10% and 90% points. Its count includes its share of the bonds, so a formally empty shell has one too.", "Energies are from the Fermi level, and states are counted down to −17 eV. A shell may have gaps between its marks, so its centre is a mean and needn't be a level. Weight in a distant band can pull a mark far out, and the centre too.", "Densities of states are of both spins, and are converged to about 5%, except beside narrow peaks and in dips. Those at the Fermi level are averaged over about 0.1 eV, so beside a steep edge they take in its tail.", "The rest of the states lies in shells that aren't named, such as most elements' outer s, or in no orbital, as between the atoms.", "These states are calculated without spin–orbit coupling, which would split Bi 6p."], "caution": "The crystal's structure or ground state is in some doubt; see the notes after the results.", "values": {"filled_shells": {"Bi 6s": {"electrons_per_atom": 2.0, "centre_eV": -11.46, "lower_mark_eV": -15.3, "upper_mark_eV": -4.1}, "Bi 6p": {"electrons_per_atom": 2.3, "centre_eV": null, "lower_mark_eV": null, "upper_mark_eV": -2.3}, "Ge 4s": {"electrons_per_atom": 1.8, "centre_eV": -7.12, "lower_mark_eV": -11.8, "upper_mark_eV": -1.1}, "Ge 4p": {"electrons_per_atom": 1.9, "centre_eV": null, "lower_mark_eV": null, "upper_mark_eV": -1.3}, "S 3p": {"electrons_per_atom": 4.5, "centre_eV": -3.87, "lower_mark_eV": -7.2, "upper_mark_eV": -1.7}}, "states_at_the_fermi_level_per_eV_per_atom": 0.16, "mean_states_per_eV_per_atom_in_ranges_from_the_fermi_level": {"−1.5 to 0 eV": 0.27, "−0.3 to 0 eV": 0.13, "0 to 0.3 eV": 0.19, "0 to 1.5 eV": 0.34}, "shares_at_the_fermi_level_percent": {"S 3p": 45, "Bi 6p": 27, "Ge 4s": 10, "Ge 4p": 8, "the rest": 10}, "states_at_the_fermi_level_per_eV_per_atom_of_its_element": {"Bi 6s": 0.003, "Bi 6p": 0.24, "Ge 4s": 0.058, "Ge 4p": 0.047, "S 3p": 0.14}}, "structure": {"cell": {"a": 3.808, "c": 60.313}, "sites": [["Bi", "3a", 0, 0, 0], ["Bi", "3a", 0, 0, 0.2684], ["Ge", "3a", 0, 0, 0.4532], ["Ge", "3a", 0, 0, 0.5383], ["Ge", "3a", 0, 0, 0.7295], ["S", "3a", 0, 0, 0.0829], ["S", "3a", 0, 0, 0.1856], ["S", "3a", 0, 0, 0.3602], ["S", "3a", 0, 0, 0.6346], ["S", "3a", 0, 0, 0.806], ["S", "3a", 0, 0, 0.9087]], "relaxed_in": "r²SCAN+rVV10", "starting_structure": "a calculated one from the Alexandria database"}, "ground_state": {"method": "r²SCAN+rVV10", "program": "our DFT code", "energy_above_hull_meV_per_atom": 130, "magnetic_order": "none"}, "notes_on_the_results": {"notes": ["Part of Bi 6p lies far down, among the s bands, which pull its lower mark down to −13.8 eV, and can pull its centre too, which comes out at −5.80 eV, so neither is given as a value.", "Part of Ge 4p lies far down, among the s bands, which pull its lower mark down to −13.4 eV, and can pull its centre too, which comes out at −4.77 eV, so neither is given as a value.", "Within 1.5 eV of the Fermi level the density of states, per eV and atom and averaged over about 0.1 eV, is highest (0.71) at +1.25 eV. Within 1.5 eV of the Fermi level it is lowest (0.11) at −0.25 eV.", "The remaining notes are on the crystal's structure and ground state.", "Another structure of this formula, one built by analogy with a form of Pb₃Bi₂S₆, in space group C2/m, lies 41 meV per atom below the crystal.", "Spin–orbit coupling takes the ground state's density of states at the Fermi level from 0.16 to 0.21 per eV per atom."]}, "run_times": {"this_property": ["Our DFT code, r²SCAN+rVV10 single point with density of states (11 atoms, 11×11×11 k-mesh, 20×20×20 k-mesh for the density of states): 2.3 min on 16 vCPUs (AMD EPYC)."]}}